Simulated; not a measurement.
{"formula": "CdCl2", "space_group": "R-3m", "property": "large polarons", "method": {"name": "r²SCAN+rVV10, by Fröhlich's model and Feynman's solution of it, from the band masses, the Born charges and the vibrations at Γ, with the response to a field in r²SCAN", "program": "dft", "known_error": "In our tests on six simple semiconductors and halides, the electrons' coupling lay within 20% of the value that follows from measurements in five (listed by Devreese, arXiv:cond-mat/0004497) and was half of it in CuCl (whose measured phonon we took from memory), and holes, edges of d or f bands and compounds of Pb, Bi or Po weren't tested."}, "notes": ["Masses are in electron masses, at the polar phonons' energy from each band edge, and α is the Fröhlich coupling. The model leaves out short-range forces, which can trap a carrier whatever its α.", "Here k is in the reciprocal vectors of the cell that is given.", "The remaining notes are on the crystal's structure and ground state.", "The gap of a halide in r²SCAN+rVV10 is typically 25 to 35% too narrow, by our tests."], "values": {"electron_frohlich_coupling": 1.91, "electron_polaron_binding_meV": 56, "electron_polaron_mass_m_e": 0.54, "hole_frohlich_coupling": 4.82, "hole_polaron_binding_meV": 147, "hole_polaron_mass_m_e": null, "mean_longitudinal_polar_phonon_meV": 28}, "structure": {"cell": {"a": 3.833, "c": 17.45}, "sites": [["Cd", "3a", 0, 0, 0], ["Cl", "6c", 0, 0, 0.2511]], "relaxed_in": "r²SCAN+rVV10", "starting_structure": "a measured one from the Crystallography Open Database"}, "ground_state": {"method": "r²SCAN+rVV10", "program": "dft", "energy_above_hull_meV_per_atom": 0, "magnetic_order": "none"}, "notes_on_the_results": {"notes": ["ε∞ is 3.28 and ε₀ is 6.37, and 1/ε∞ − 1/ε₀, as a mean over directions, is 0.143. The longitudinal polar modes that screen most lie between 25 and 29 meV.", "Electrons, at Γ: the conductivity mass is 0.38, and α uses ⟨√m⟩² = 0.37. Summed over the polar modes, α is 1.91, and with a mean phonon of 28 meV the length √(ħ/2mω) is 19.0 Å. The polaron is bound by 55.6 meV, and its mass is 0.54.", "Holes, at the zone-boundary point k = (0, 0.5, 1): the conductivity mass is 1.5, and α uses ⟨√m⟩² = 2.3. Summed over the polar modes, α is 4.82, and with a mean phonon of 28 meV the length √(ħ/2mω) is 7.7 Å. The polaron is bound by 147 meV, and its mass is 23. With the band's anisotropy, the coupling adds to the polaron's mass, to first order, as α = 8.35 would in a round band. By direction and band, the masses run from about 0.57 to 30 or more, so one mass stands for them only roughly. The polaron's mass counts as no value, since at so strong a coupling it rises steeply with any error in α, and the carrier may trap itself. The conductivity mass and the polaron's mass are unsure, since they depend on how the band is interpolated and averaged between the calculated directions. Another valley at the zone-boundary point k = (0, 0, 1.5), 0.10 eV further from the gap, is left out. At 0.65 Å⁻¹ from this edge the band is still within 0.02 eV of it, so these carriers' values are rough.", "Each band within 0.12 eV of an edge is calculated out to 0.4 Å⁻¹ from it, and interpolated smoothly between the calculated directions. The conductivity mass is from the carriers' mean squared speed in those bands, by Boltzmann's weights. Their kT is set to two fifths of the phonons' energy, so that a parabolic band's current would be carried at that energy.", "For the coupling and the range of masses, a band is taken as a parabola in each direction, which understates α and the polaron's mass where it flattens further out. Where it doesn't reach the phonons' energy, the parabola is fitted where it comes nearest to that, and is rough. In the coupling, a split-off band counts by its Boltzmann factor at 300 K, or is left out if it's over 0.04 eV away and flat in some direction. A polaron's mass is the conductivity mass times the factor that Feynman's whole solution gives for the ellipsoid that best fits its band."]}, "run_times": {"this_property": ["r²SCAN+rVV10 finite-difference Γ-point phonons with their ground state (3 atoms, 196 k-points): 15 s on 4 vCPUs (AMD EPYC).", "r²SCAN DFPT permittivity and Born charges with their ground state (3 atoms, 196 k-points, further k-points of its own for the field's response): 18 s on 4 vCPUs (AMD EPYC).", "r²SCAN+rVV10 single point with band energies, 5 runs (3 atoms, 196 k-points): from 4 s to 6 s (both of those: bands at 14 k-points) on 4 vCPUs (AMD EPYC), summing to 27 s.", "r²SCAN+rVV10 single point with band energies, 2 runs (3 atoms, 196 k-points, bands at 11 k-points): 3 to 5 s each on 4 vCPUs (Intel Xeon).", "Together these used 4.5 vCPU-minutes."]}}